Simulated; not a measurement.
{"material": "amorphous Ta₁O₁.₅₂N₀.₆₅ on monolayer MoS₂", "family": "amorphous insulators on monolayer channels", "design": {"channel": "MoS2", "host": "Ta", "guest": null, "share": 0.5, "nitrogen": 0.3}, "what": "one periodic stack of amorphous Ta₁O₁.₅₂N₀.₆₅ and monolayer MoS₂, with two interfaces", "formula": "Mo12Ta35H8N23O57S24", "method": "A stack is periodic, with one perfect trigonal prismatic sheet of 12 formula units between the two faces of a film of the insulator. The film was melted and quenched alone by the learned potential PET-MAD, with every mass set to 25 u, and four hydrogens on each face, which extra anions balance (two H₂O in an oxide). Restraints kept it within 21 Å, the anions apart, and each hydrogen on an anion near its face. That potential, with D3's dispersion, laid the sheet on the film and set the stack's height. Then r²SCAN+rVV10 relaxed its atoms for up to about eight steps at Γ, and r²SCAN at one other k-point lined up the sheet and the film's middle by the potentials at their atoms. The insulator's edges are medians over 6 cells of the glass alone, which PET-MAD quenched and r²SCAN relaxed. They are from PBE0 with 1/ε∞ of exact exchange, in one snapshot of PET-MAD's zero-point and 300 K vibrations. The sheet is cut from the 2H crystal, as r²SCAN+rVV10 relaxes that. Its edges are the free sheet's in HSE06, each moved as spin–orbit coupling moves r²SCAN's. The code is our DFT code, but for the crystal, the spin–orbit shifts and the glass's ε∞, which are VASP's.", "check_against_measurements": {"summary": "This method failed its check, against 20 barriers for holes by photoemission on MoS₂ and WS₂ of one or more layers. A change of insulator was 1.31 eV off (root mean square), where 0.5 was allowed and predicting no change gives 1.28. The values were 1.0 eV off, and the worst, one each of TiO₂ and ZnO, 2.5 eV. Three changes of channel on silica were 0.95 eV off, against 0.57. Six conduction edges by internal photoemission were from 0.4 eV too low to 1.4 eV too high. These figures are from before hydrogen was tethered to the anions in the melt. The channel's gap, which the barrier for electrons subtracts, is unchecked, as are the density, the permittivity and the bonds.", "properties": {}}, "caveats": ["The barriers rest on the dipoles of the film's faces, which the potential and the assumed amount of hydrogen set, and the standard errors leave that out. The potential feels no long-range field, and nothing keeps a film unpolarised. So a stack's barriers are for the film's middle, between faces whose own can differ by 2 eV. An insulator that is grown on a sheet may meet it quite differently, and its screening of the sheet's gap isn't included.", "A stack has a gap if r²SCAN gives it over 0.3 eV at its one k-point. The others are averaged in, and the mean is unsound if they are the majority.", "By our own rule, a cell is partly crystallised if its cations' strongest Bragg peak is over half a perfect crystal's. Glassy ones have 0.15 to 0.4 of it, and some lie between.", "The hybrid's gaps of these glasses can miss those of real films by about 2 eV either way. Silica's is 9.9 eV against a measured 8.9 (Afanas'ev and Stesmans, 2000).", "The quick quench leaves defects in some films, such as molecules of water, or silicon with under four anions."], "this_stack": {"electron_barrier_ev": 0.276, "hole_barrier_ev": 1.447, "r2scan_gap_at_one_k_point_ev": 1.878}, "mean_of_all_stacks": {"electron_barrier_ev": 0.726, "hole_barrier_ev": 0.997, "percent_with_a_gap": 93.75}, "partly_crystallised": false, "strongest_bragg_peak_of_the_cations": 0.296, "closest_pair_across_without_hydrogen": {"atoms": "S–O", "angstrom": 2.97}, "hydrogens_on_no_anion": 0, "quench_ps": 14.4, "structure_from_learned_potential": {"lattice_angstrom": [[11.0, 0.0, 0.0], [-5.5, 9.526, 0.0], [0.0, 0.0, 25.89]], "sites_fractional": [["Mo", 0.1523, 0.6388, 0.0629], ["S", 0.8216, 0.3082, 0.0031], ["S", 0.8222, 0.3093, 0.1231], ["Mo", 0.3198, 0.9749, 0.0633], ["S", 0.9874, 0.6409, 0.0024], ["S", 0.9873, 0.6419, 0.1225], ["Mo", 0.1543, 0.1421, 0.0628], ["S", 0.8214, 0.8091, 0.0018], ["S", 0.821, 0.8103, 0.1219], ["Mo", 0.3203, 0.4746, 0.063], ["S", 0.9894, 0.1432, 0.0023], ["S", 0.9871, 0.1408, 0.1226], ["Mo", 0.4876, 0.808, 0.0625], ["S", 0.1542, 0.4738, 0.0028], ["S", 0.1541, 0.4743, 0.1232], ["Mo", 0.4873, 0.3091, 0.0635], ["S", 0.1559, 0.9766, 0.0025], ["S", 0.1531, 0.9752, 0.123], ["Mo", 0.6548, 0.6429, 0.0622], ["S", 0.3214, 0.3088, 0.0034], ["S", 0.3199, 0.3086, 0.1234], ["Mo", 0.8217, 0.9758, 0.0618], ["S", 0.4864, 0.641, 0.0022], ["S", 0.4881, 0.6423, 0.1225], ["Mo", 0.6554, 0.1419, 0.0634], ["S", 0.3184, 0.8065, 0.0038], ["S", 0.3191, 0.8071, 0.1221], ["Mo", 0.8214, 0.475, 0.0628], ["S", 0.488, 0.1416, 0.0047], ["S", 0.4877, 0.1418, 0.1235], ["Mo", 0.9877, 0.8089, 0.0623], ["S", 0.654, 0.4746, 0.0029], ["S", 0.6555, 0.4776, 0.1229], ["Mo", 0.9884, 0.308, 0.0629], ["S", 0.654, 0.976, 0.0024], ["S", 0.6554, 0.9747, 0.1225], ["O", 0.867, 0.8134, 0.8164], ["O", 0.4843, 0.4975, 0.7879], ["O", 0.271, 0.3257, 0.6606], ["O", 0.6529, 0.6803, 0.4053], ["N", 0.505, 0.9565, 0.3284], ["Ta", 0.2731, 0.4779, 0.6268], ["Ta", 0.8303, 0.6949, 0.4066], ["O", 0.2842, 0.6772, 0.6024], ["O", 0.2637, 0.014, 0.8549], ["O", 0.4273, 0.2635, 0.4189], ["O", 0.6873, 0.2226, 0.3822], ["N", 0.4716, 0.0233, 0.5973], ["O", 0.8105, 0.227, 0.3029], ["Ta", 0.338, 0.3968, 0.7315], ["N", 0.1337, 0.9283, 0.7528], ["O", 0.8314, 0.8111, 0.5761], ["O", 0.1017, 0.9362, 0.5463], ["Ta", 0.0233, 0.7288, 0.2661], ["Ta", 0.8282, 0.5037, 0.5285], ["Ta", 0.7817, 0.2152, 0.832], ["O", 0.8795, 0.9214, 0.6706], ["N", 0.0823, 0.4129, 0.6066], ["N", 0.7386, 0.4887, 0.3798], ["N", 0.2122, 0.9123, 0.2904], ["N", 0.7461, 0.3217, 0.7837], ["Ta", 0.9958, 0.941, 0.606], ["O", 0.7468, 0.0371, 0.8087], ["O", 0.2224, 0.4617, 0.7861], ["O", 0.4486, 0.8451, 0.2314], ["N", 0.1844, 0.1041, 0.3701], ["O", 0.6789, 0.3625, 0.4832], ["Ta", 0.6185, 0.3246, 0.4168], ["O", 0.2292, 0.7769, 0.3676], ["Ta", 0.8464, 0.4634, 0.7289], ["N", 0.0228, 0.6344, 0.5543], ["O", 0.7706, 0.5798, 0.7504], ["Ta", 0.573, 0.9005, 0.775], ["O", 0.7038, 0.5286, 0.5698], ["Ta", 0.1531, 0.9073, 0.3597], ["N", 0.3231, 0.5607, 0.6963], ["O", 0.5004, 0.8394, 0.5058], ["Ta", 0.2273, 0.6165, 0.748], ["O", 0.6201, 0.6908, 0.5068], ["O", 0.9585, 0.7861, 0.216], ["N", 0.0122, 0.4803, 0.3681], ["O", 0.0987, 0.157, 0.4639], ["O", 0.6429, 0.5694, 0.8647], ["O", 0.3712, 0.7725, 0.785], ["N", 0.2919, 0.3725, 0.8752], ["Ta", 0.3332, 0.8187, 0.2905], ["O", 0.4374, 0.9453, 0.9051], ["O", 0.9165, 0.5098, 0.6566], ["Ta", 0.1389, 0.2826, 0.8308], ["O", 0.0692, 0.2315, 0.2876], ["O", 0.6699, 0.1927, 0.8877], ["N", 0.4231, 0.0493, 0.7038], ["Ta", 0.1118, 0.2307, 0.3528], ["O", 0.2275, 0.0515, 0.6326], ["Ta", 0.3027, 0.0305, 0.5664], ["O", 0.4697, 0.2571, 0.8131], ["O", 0.4659, 0.33, 0.7181], ["O", 0.0475, 0.7646, 0.8619], ["Ta", 0.4696, 0.3952, 0.8591], ["Ta", 0.6856, 0.824, 0.6778], ["Ta", 0.534, 0.2157, 0.7452], ["N", 0.6868, 0.9572, 0.422], ["O", 0.2199, 0.4119, 0.3799], ["O", 0.061, 0.0862, 0.8441], ["Ta", 0.6967, 0.6592, 0.796], ["Ta", 0.6051, 0.0954, 0.6577], ["Ta", 0.081, 0.6311, 0.6222], ["O", 0.2184, 0.7444, 0.6902], ["N", 0.6109, 0.9578, 0.7047], ["O", 0.2798, 0.8608, 0.5355], ["Ta", 0.9276, 0.2386, 0.5771], ["O", 0.7837, 0.1479, 0.6238], ["Ta", 0.6269, 0.6543, 0.5779], ["Ta", 0.6859, 0.0396, 0.3498], ["O", 0.4737, 0.2638, 0.907], ["O", 0.8773, 0.5301, 0.2806], ["Ta", 0.8464, 0.4109, 0.3361], ["N", 0.5926, 0.8228, 0.6087], ["O", 0.0616, 0.7997, 0.639], ["N", 0.0287, 0.5386, 0.7543], ["N", 0.6799, 0.2741, 0.6905], ["O", 0.1597, 0.6883, 0.2434], ["N", 0.6385, 0.7703, 0.7539], ["O", 0.8697, 0.1306, 0.5113], ["O", 0.1618, 0.6424, 0.4545], ["Ta", 0.5683, 0.7664, 0.4484], ["N", 0.9015, 0.6426, 0.4689], ["O", 0.6426, 0.644, 0.6554], ["Ta", 0.2168, 0.5919, 0.3811], ["O", 0.8518, 0.3495, 0.5474], ["Ta", 0.2418, 0.1216, 0.4456], ["O", 0.5758, 0.7932, 0.8553], ["O", 0.9285, 0.1501, 0.3852], ["Ta", 0.456, 0.1041, 0.868], ["O", 0.2001, 0.2365, 0.7652], ["Ta", 0.0754, 0.9249, 0.8225], ["Ta", 0.2224, 0.9241, 0.6929], ["Ta", 0.4477, 0.8392, 0.5731], ["O", 0.352, 0.1635, 0.5159], ["O", 0.0107, 0.1156, 0.5919], ["N", 0.1879, 0.928, 0.4428], ["O", 0.524, 0.0623, 0.802], ["O", 0.3939, 0.6648, 0.4212], ["O", 0.4254, 0.5284, 0.5799], ["O", 0.9764, 0.3, 0.8479], ["Ta", 0.1102, 0.7533, 0.4873], ["O", 0.8885, 0.8817, 0.4447], ["N", 0.7445, 0.937, 0.3038], ["Ta", 0.8868, 0.0487, 0.45], ["O", 0.3079, 0.6406, 0.3164], ["N", 0.9589, 0.7751, 0.3478], ["H", 0.6791, 0.8742, 0.2757], ["H", 0.4014, 0.7884, 0.2016], ["H", 0.8884, 0.2257, 0.285], ["H", 0.8416, 0.9506, 0.2982], ["H", 0.4916, 0.7379, 0.8755], ["H", 0.124, 0.7703, 0.8818], ["H", 0.6513, 0.8462, 0.8794], ["H", 0.5128, 0.9569, 0.9274]]}, "structure_after_r2scan": {"lattice_angstrom": [[11.0, 0.0, 0.0], [-5.5, 9.526, 0.0], [0.0, 0.0, 25.89]], "sites_fractional": [["Mo", 0.1303, 0.5997, 0.0618], ["S", 0.7996, 0.2691, 0.0021], ["S", 0.7985, 0.2676, 0.1226], ["Mo", 0.2982, 0.9348, 0.0615], ["S", 0.9643, 0.6004, 0.0014], ["S", 0.9652, 0.6021, 0.1224], ["Mo", 0.1321, 0.1012, 0.0617], ["S", 0.799, 0.7677, 0.0008], ["S", 0.7985, 0.7686, 0.1215], ["Mo", 0.2981, 0.4345, 0.0617], ["S", 0.9664, 0.1022, 0.0011], ["S", 0.9648, 0.0999, 0.122], ["Mo", 0.4649, 0.7676, 0.061], ["S", 0.131, 0.4336, 0.0013], ["S", 0.1317, 0.4341, 0.1224], ["Mo", 0.4654, 0.269, 0.0623], ["S", 0.132, 0.9348, 0.001], ["S", 0.1323, 0.9346, 0.1219], ["Mo", 0.6322, 0.6021, 0.0615], ["S", 0.2988, 0.2681, 0.0018], ["S", 0.2979, 0.2681, 0.1223], ["Mo", 0.7991, 0.9345, 0.061], ["S", 0.4649, 0.6005, 0.0008], ["S", 0.4653, 0.6021, 0.1217], ["Mo", 0.6323, 0.1018, 0.0619], ["S", 0.296, 0.766, 0.0014], ["S", 0.2977, 0.7669, 0.121], ["Mo", 0.7987, 0.435, 0.0623], ["S", 0.4653, 0.1031, 0.0026], ["S", 0.4651, 0.1012, 0.1224], ["Mo", 0.9654, 0.7681, 0.0616], ["S", 0.6328, 0.4353, 0.002], ["S", 0.6322, 0.4362, 0.1225], ["Mo", 0.9653, 0.2676, 0.0621], ["S", 0.632, 0.9353, 0.0008], ["S", 0.6324, 0.9341, 0.1214], ["O", 0.8739, 0.8216, 0.8188], ["O", 0.4938, 0.5038, 0.7876], ["O", 0.2813, 0.3393, 0.6606], ["O", 0.6606, 0.6971, 0.4053], ["N", 0.5128, 0.9721, 0.3272], ["Ta", 0.282, 0.4904, 0.6269], ["Ta", 0.8367, 0.7103, 0.4083], ["O", 0.2906, 0.6861, 0.6034], ["O", 0.269, 0.0148, 0.8565], ["O", 0.4327, 0.2799, 0.4216], ["O", 0.693, 0.2404, 0.3804], ["N", 0.4776, 0.0326, 0.5981], ["O", 0.8214, 0.2486, 0.3028], ["Ta", 0.3458, 0.4063, 0.7321], ["N", 0.1399, 0.9353, 0.7539], ["O", 0.8381, 0.8202, 0.5773], ["O", 0.1079, 0.9439, 0.547], ["Ta", 0.0217, 0.7451, 0.2683], ["Ta", 0.835, 0.5152, 0.5293], ["Ta", 0.7866, 0.2221, 0.8316], ["O", 0.8904, 0.9313, 0.6718], ["N", 0.0894, 0.4235, 0.6086], ["N", 0.7449, 0.5057, 0.3815], ["N", 0.2153, 0.9317, 0.2917], ["N", 0.7458, 0.3265, 0.783], ["Ta", 0.0018, 0.9516, 0.6071], ["O", 0.7529, 0.0428, 0.8104], ["O", 0.234, 0.4728, 0.7868], ["O", 0.4448, 0.8742, 0.2291], ["N", 0.1897, 0.1205, 0.3728], ["O", 0.6949, 0.374, 0.4823], ["Ta", 0.6235, 0.3386, 0.4171], ["O", 0.2401, 0.8004, 0.3686], ["Ta", 0.8518, 0.4699, 0.7283], ["N", 0.0303, 0.6459, 0.5554], ["O", 0.7825, 0.5913, 0.7521], ["Ta", 0.5817, 0.9074, 0.7754], ["O", 0.7049, 0.5361, 0.5686], ["Ta", 0.1587, 0.9245, 0.3612], ["N", 0.3329, 0.5728, 0.6969], ["O", 0.512, 0.8587, 0.506], ["Ta", 0.2354, 0.6236, 0.7485], ["O", 0.6272, 0.707, 0.5073], ["O", 0.9609, 0.8042, 0.2177], ["N", 0.0216, 0.505, 0.366], ["O", 0.1059, 0.1785, 0.4647], ["O", 0.6515, 0.5714, 0.8644], ["O", 0.3799, 0.7824, 0.7847], ["N", 0.2995, 0.3763, 0.8742], ["Ta", 0.3343, 0.8358, 0.29], ["O", 0.4457, 0.9408, 0.9018], ["O", 0.9153, 0.5196, 0.6553], ["Ta", 0.1446, 0.2881, 0.8303], ["O", 0.0783, 0.2487, 0.2906], ["O", 0.6763, 0.1991, 0.8877], ["N", 0.4302, 0.0567, 0.7034], ["Ta", 0.1203, 0.2511, 0.3559], ["O", 0.2329, 0.0616, 0.6338], ["Ta", 0.3082, 0.0418, 0.5679], ["O", 0.4688, 0.256, 0.8131], ["O", 0.4713, 0.3352, 0.7177], ["O", 0.0539, 0.7613, 0.8584], ["Ta", 0.4773, 0.3981, 0.859], ["Ta", 0.6954, 0.8332, 0.6781], ["Ta", 0.5392, 0.2225, 0.7456], ["N", 0.6946, 0.9764, 0.4208], ["O", 0.2249, 0.4331, 0.3823], ["O", 0.0719, 0.0935, 0.8439], ["Ta", 0.7053, 0.6674, 0.7974], ["Ta", 0.6109, 0.1006, 0.6581], ["Ta", 0.0858, 0.6388, 0.6233], ["O", 0.2229, 0.7514, 0.6916], ["N", 0.6236, 0.9675, 0.7056], ["O", 0.2865, 0.8716, 0.5373], ["Ta", 0.9333, 0.2486, 0.5778], ["O", 0.7914, 0.1562, 0.6248], ["Ta", 0.6322, 0.6644, 0.5773], ["Ta", 0.6928, 0.0589, 0.3482], ["O", 0.4793, 0.2656, 0.9067], ["O", 0.8735, 0.547, 0.2805], ["Ta", 0.8519, 0.4303, 0.3358], ["N", 0.5986, 0.8338, 0.6093], ["O", 0.071, 0.8109, 0.6403], ["N", 0.0333, 0.5354, 0.7513], ["N", 0.6873, 0.2796, 0.6905], ["O", 0.1601, 0.7041, 0.2469], ["N", 0.6472, 0.7775, 0.7535], ["O", 0.8715, 0.14, 0.5127], ["O", 0.1701, 0.6623, 0.4548], ["Ta", 0.5783, 0.7857, 0.448], ["N", 0.9077, 0.6575, 0.4708], ["O", 0.6487, 0.6534, 0.655], ["Ta", 0.2251, 0.6133, 0.3819], ["O", 0.8617, 0.3627, 0.5493], ["Ta", 0.2473, 0.14, 0.4482], ["O", 0.5828, 0.7917, 0.8541], ["O", 0.9365, 0.1723, 0.3867], ["Ta", 0.462, 0.1054, 0.869], ["O", 0.202, 0.2453, 0.7635], ["Ta", 0.0818, 0.9285, 0.8238], ["Ta", 0.2284, 0.9312, 0.6937], ["Ta", 0.4536, 0.85, 0.573], ["O", 0.3564, 0.1765, 0.518], ["O", 0.0181, 0.1258, 0.5917], ["N", 0.1913, 0.9438, 0.4444], ["O", 0.5326, 0.0691, 0.8022], ["O", 0.4045, 0.6864, 0.421], ["O", 0.4316, 0.5376, 0.5787], ["O", 0.9818, 0.3054, 0.8468], ["Ta", 0.1163, 0.7706, 0.4887], ["O", 0.8923, 0.898, 0.4463], ["N", 0.7615, 0.9628, 0.3031], ["Ta", 0.8908, 0.0656, 0.45], ["O", 0.3158, 0.6614, 0.3173], ["N", 0.964, 0.7889, 0.3493], ["H", 0.6988, 0.8924, 0.2761], ["H", 0.3947, 0.8267, 0.1979], ["H", 0.9024, 0.2491, 0.2865], ["H", 0.8629, 0.9932, 0.2947], ["H", 0.4932, 0.745, 0.8719], ["H", 0.1281, 0.7661, 0.8797], ["H", 0.6523, 0.8511, 0.8794], ["H", 0.5138, 0.9521, 0.9278]]}, "definitions": "The barrier for holes is the channel's valence edge less the insulator's, and that for electrons is the insulator's conduction edge less the channel's. By our own rule, the glass's valence edge passes over one filled level for every 20 anions, which in oxides usually puts it 0.2 to 0.7 eV under the highest, and with nitrogen can put it further. Its conduction edge passes over up to as many empty levels that are spread over fewer than ten atoms.", "run_times": ["r²SCAN and HSE06 on the channel in our DFT code, 2 runs (3 to 12 atoms): 8 to 30 s each on 16 vCPUs (AMD EPYC, Intel Xeon).", "melt, quench and vibrations of the glass with PET-MAD, 6 runs (98 atoms): 1,614 to 2,679 s each on 4 vCPUs (AMD EPYC).", "r²SCAN relaxation of the glass in our DFT code, 6 runs (98 atoms): 198 to 735 s each on 16 vCPUs (AMD EPYC, Intel Xeon).", "levels of the glass in our DFT code, once with HSE06 and twice with dielectric-dependent PBE0, 6 runs (98 atoms): 195 to 745 s each on 16 vCPUs (AMD EPYC, Intel Xeon).", "melt and quench of the film with PET-MAD, 16 runs (123 atoms): 758 to 1,588 s each on 4 vCPUs (AMD EPYC, Intel Xeon).", "relaxation of the sheet on the film with PET-MAD and D3, 16 runs (159 atoms): 485 to 645 s each on 4 vCPUs (AMD EPYC).", "r²SCAN+rVV10 relaxation of the stack in our DFT code, 16 runs (159 atoms): 63 to 234 s each on 16 vCPUs (AMD EPYC, Intel Xeon)."]}